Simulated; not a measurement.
{"formula": "Y3Ga5O12", "space_group": "Ia-3d", "property": "point defect", "of": {"defect": "Mg on Ga's site", "site": ["Ga", "16a", 0, 0, 0]}, "method": {"name": "r²SCAN supercell at one k-point, searched from several starting structures in PBEsol, relaxed in VASP, given its energies by single points in our DFT code, corrected for its size, and set against HSE06's band edges", "program": "VASP 6.6.1 for the supercells' structures, with our DFT code for their energies, our DFT code for the band edges and the permittivity, and pydefect 0.10.1 for the correction", "known_error": "Twenty-four acceptors' levels were 0.26 eV from measured ones on average, and mostly too deep, and localised holes were up to 0.8 eV too deep; formation energies were 0.5 eV off for Schottky and Frenkel pairs, nearly all in halides, and a like calculation of neutral oxygen vacancies was 0.8 eV off. All those tests but the oxygen vacancies' had VASP's energies for the supercells, and not our DFT code's. The cells weren't relaxed again in our DFT code, which would usually change the energies only slightly. A capture's relaxation and emission peak are more sensitive to that."}, "notes": ["The remaining notes are on the crystal's structure and ground state.", "The gap in r²SCAN is typically 20 to 30% too narrow, by our tests."], "caution": "Some of these results are doubtful; see the notes after them.", "values": {"host_band_gap_eV": 5.35, "stable_charges": [0, -1], "further_charges_may_be_stable": true, "transition_levels": [{"charges": "0/-1", "above_valence_band_eV": 1.13, "below_conduction_band_eV": 4.22, "kind": "hole localised at the defect"}], "formation_energy_with_fermi_level_at_valence_band_top_eV": {"+1": null, "0": 1.67, "-1": 2.79}, "formation_energy_with_fermi_level_in_mid_gap_eV": 0.12, "growth_for_these_energies": {"favours_the_defect": "most", "chemical_potentials_from_elements_at_0_K_eV": {"Mg": -4.85, "Ga": -3.82}, "in_equilibrium_with": ["O₂ gas at 1000 K and 1 bar", "solid MgO from the Materials Project", "solid Y₂O₃ from the Materials Project"]}, "unpaired_electrons": {"0": 1, "-1": 0}, "capture_of_a_carrier": {"charge_before": 0, "captures": "electron", "zero_phonon_line_eV": 4.22, "relaxation_energy_eV": 1.15, "mean_phonon_energy_meV": 53, "huang_rhys_factor": 21.6, "classical_barrier_to_nonradiative_capture_eV": 2.05, "emission_peak_if_radiative_eV": 3.07, "emission_width_at_300_K_eV": 0.66}}, "structure": {"cell": {"a": 12.282}, "sites": [["Y", "24c", 0.125, 0, 0.25], ["Ga", "16a", 0, 0, 0], ["Ga", "24d", 0.375, 0, 0.25], ["O", "96h", 0.0276, 0.0552, 0.6499]], "relaxed_in": "r²SCAN", "starting_structure": "a measured one from the Crystallography Open Database"}, "ground_state": {"method": "r²SCAN", "program": "our DFT code", "energy_above_hull_meV_per_atom": 0, "magnetic_order": "none"}, "notes_on_the_results": {"notes": ["Charges from +1 to −1 were calculated, in a supercell of 80 atoms whose images lie 10.6 Å apart. There, at one mean-value k-point, away from Γ, VASP relaxed ten defect structures with PBEsol, and then, with r²SCAN, the best at each charge that the defect held. A relaxation stops, often at its first step in the second functional, once it is predicted to gain under 4 meV more in the first or 8 meV in the second, and that gain is counted. One that runs out of steps may have up to 50 meV left. The size correction (after Kumagai and Oba) uses a static permittivity of 12.5. Of two sites it is on the one that is lowest at a charge of −1, by 0.35 eV in PBEsol. Its other charges were started only there, and on another site its levels may differ.", "Aligned by the mean electrostatic potential, HSE06's valence-band top lies 0.77 eV below r²SCAN's, and its conduction-band bottom 0.32 eV above r²SCAN's, whose gap is 4.25 eV with the supercell's settings. Unless it is said below, a deep level stays put while those edges move, so its depth changes by that edge's shift.", "The formation energies and levels are from single points in our DFT code with r²SCAN, at the same k-point, on the structures that VASP relaxed: the perfect cell's and the defect's at charges of +1, 0 and −1, and also as the trapped hole distorts it. The elements' energies are our DFT code's too, as the chemical potentials are. The structures, the spins, the orbitals that decide which states count and the relaxation that follows a capture are VASP's. So are r²SCAN's own gap and band edges above, and the energy by which the perfect crystal traps a carrier, which therefore compares only roughly with the energies here.", "At the level (0/−1) the hole is localised on a single O (one with 1 Ga, 1 Mg and 2 Y neighbours). Its energy is taken from the orbital that it empties, in the distorted cell with that orbital filled, since r²SCAN would spread it out, and moves with the valence-band top from r²SCAN to HSE06. It isn't known whether the defect can turn positive, since no starting structure put a second hole into the first one's distortion.", "At a charge of −1, it has 6 O at 2.05 Å, where Ga had 6 O at 1.99 Å. At a charge of 0 the defect has the localised hole. 57% of its orbital is on one O, with 22% on another O nearby. The first O's bond to Ga, of 1.83 Å, lengthens by 0.06 Å, its bond to Mg, of 2.05 Å, lengthens by 0.22 Å, and its 2 bonds to Y, of 2.30 to 2.36 Å, lengthen by between 0.04 and 0.10 Å.", "At a charge of +1 it or the atoms near it can rearrange, but the best such structure that was found didn't come out stable: it has 6 O at 1.93 to 2.14 Å, where Ga had 6 O at 1.99 Å, and lies 0.3 Å off the site, and one O atom has moved 1.2 Å off its site.", "At a charge of 0 the defect can capture an electron from the conduction-band bottom, which frees 4.22 eV. The atoms then move, by 2.4 amu^½ Å in mass-weighted distance, and give 1.15 eV to phonons, so the emission peaks at 3.07 eV. Of that relaxation, 0.33 eV is the correction for the cell's size, mostly for the ions' polarisation beyond it. The motion and its forces are only those within the cell. By the forces that set off that motion, the phonons' mean energy is 53 meV, and so the Huang–Rhys factor is 22. That makes the band 0.58 eV wide at half its height in the cold, and 0.66 eV at 300 K. The two states' parabolas cross 2.1 eV up, which is the classical barrier to capture without light. Any error in HSE06's gap passes into these energies. Stiff modes rule the phonons' mean energy, so the Huang–Rhys factor is a lower bound. In our tests in GaN, this method's emission peaks were 0.15 to 0.9 eV too low.", "By this method a hole also traps itself in the perfect crystal, by 0.60 eV, so no more than the rest of its depth binds it to the defect.", "O₂ is taken as no richer than at 1000 K and 1 bar, and all else is at 0 K. With the Fermi level less than 2.55 eV below the conduction-band bottom its energy is below zero, so it would form until it had pushed the Fermi level back.", "Only the nearest neighbours are listed, so longer bonds may be left out. HSE06 often makes so wide a gap too narrow, by a few tenths of an eV or, in the widest, by over 2 eV, so levels may lie further from one edge or both than is given, and one just inside the true gap may be missed. The edges' error also passes into the formation energies of charged states, and of those with a shallow or localised carrier.", "With two or more holes, this defect may have a lower structure than the search found, since two O atoms can then bond, and not every pair was tried. So the values that this is likeliest to change aren't given, and the others are for the structures that were found."]}, "run_times": {"this_property": ["Our DFT code, r²SCAN single point (80 atoms, 3×3×3 k-mesh): 10 s on 16 vCPUs (AMD EPYC).", "Our DFT code, r²SCAN single point, 5 runs (80 atoms, 1 k-point): from 28 s (charged cell) to 68 s (spin-polarised) on 4 vCPUs (Intel Xeon), summing to 3.1 min.", "Our DFT code, HSE06 single point (80 atoms, 2×2×2 k-mesh): 2.6 min on 32 vCPUs (AMD EPYC).", "Our DFT code, r²SCAN single point with band energies (80 atoms, 3×3×3 k-mesh, bands at 4 k-points): 16 s on 16 vCPUs (AMD EPYC).", "Our DFT code, r²SCAN single point with band energies, 2 runs (80 atoms, 3×3×3 k-mesh, bands at 11 k-points): 64 s to 2.6 min each on 4 vCPUs (Intel Xeon).", "Our DFT code, r²SCAN DFPT Γ-point phonons, permittivity and Born charges with their ground state (80 atoms, 3×3×3 k-mesh, further k-points of its own for the field's response): 7.0 min on 16 vCPUs (AMD EPYC).", "pydefect, finite-size charge corrections, 14 runs: 2 to 3 s each on 4 vCPUs, summing to 31 s.", "Its runs, timed or not, include those on the perfect crystal, and any on an element, but not those behind its hull of competing phases."]}}